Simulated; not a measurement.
{"material": "amorphous SiO₂/largely crystalline HfO₂ with an oxide layer of 75% Dy and 25% Ba", "family": "dipole layers between amorphous silica and largely crystalline hafnia", "design": {"dopant": "Dy", "codopant": "Ba", "share": 25}, "added_cations_1e14_per_cm2": {"Ba": 1.81, "Dy": 5.44}, "method": "Learned potentials made this structure. NEP89 quenched the two films, and PET-MAD relaxed them, and then, with every mass set to 25 u, melted the middle of the stack at 5000 K, held it at 3200 K for 4.5 ps, cooled it to 1400 K in 9 ps and then to 100 K, and relaxed it. r²SCAN in our DFT code at 500 eV (PAW, Γ point, dipole correction) then relaxed it for up to 12 steps, towards 0.12 eV/Å. Atoms tagged 0 stayed where the potentials put them, and those tagged 2 moved as one body. The undoped stacks' and crystalline oxides' values were calculated beforehand in our DFT code, with the same PAW files. A threshold shift is the vacuum step of a blank, which is the same stack with a layer of HfO₂, less this stack's. The learned potential is poor for open 4f shells, so it melted Y in place of Dy, and only the DFT relaxation tells the two apart. There Dy is trivalent, with its 4f electrons held in the core, so their levels are left out of the gap.", "check_against_measurements": "This method missed its check: for six elements, differences between mean shifts were 0.32 V off, where 0.25 was allowed and predicting no change gives 0.44. That supports a large change's direction, and not its size. The other quantities are unchecked. No measured shift was compared for Ba. Measured with Dy alone, in other stacks: about −0.25 V from a 1 nm cap, of which an unknown share reached the interface (Van Elshocht et al., Journal of Vacuum Science and Technology B 27, 209, 2009).", "limits": "There is no silicon channel, gate metal or fixed charge, and the layer was put at the interface by hand. The potentials have no explicit long-range electrostatics. PET-MAD's energies favour large dipoles more than r²SCAN's do, so it probably exaggerates differences between layers. The slab's free faces can set its gap. The melt's height is fixed by an assumed volume for each oxide, which the added thickness mostly repeats.", "note": "This is one small glass. Its step scatters from glass to glass by 0.6 to 1.2 V, depending on the layer, so only the mean of many is a prediction. A state's shares are as our DFT code divides it among the atoms, and another division would give other shares.", "caution": "Some of these results are doubtful; see the notes after them.", "zero_of_the_shifts": "The blank only adds HfO₂ to HfO₂, which should shift nothing, yet its vacuum step lies 0.26 ± 0.05 V from that of the stack with no layer, for an unknown cause. So the zero of these shifts is unsure by about that much, and those from the blank were mostly more negative than the measured ones.", "threshold_shift_of_all_cells_V": {"mean": -0.667, "standard_error": 0.075, "cells": 128, "mean_from_the_stack_with_no_layer": -0.402}, "r2SCAN": {"vacuum_step_hafnia_less_silica_eV": -0.714, "slab_gap_eV": 4.232, "highest_filled_state_shares": {"O": 0.93, "Si": 0.0, "Hf": 0.05, "Ba": 0.01, "Dy": 0.01}, "lowest_empty_state_shares": {"O": 0.49, "Si": 0.02, "Hf": 0.38, "Ba": 0.03, "Dy": 0.08}, "threshold_shift_V": -0.302, "largest_force_left_eV_per_angstrom": 0.112, "dopants": {"Ba": {"effective_coordination_number": 6.13, "oxygen_bond_angstrom": 2.778, "share_of_its_oxygens_on_Si": 0.54, "share_of_its_oxygens_on_Hf": 0.54}, "Dy": {"effective_coordination_number": 5.6, "oxygen_bond_angstrom": 2.263, "share_of_its_oxygens_on_Si": 0.36, "share_of_its_oxygens_on_Hf": 0.55}}, "Si_O_Si_bridges": 44, "oxygens_on_one_Si": 8, "O_O_bonds": 0}, "structure_from_the_learned_potentials": {"cell_angstrom": [10.5, 10.5, 29.0], "elements": "O Si O O O Si Si Si Si O O Si O O O O Si O O O O O O Si O Si O O O O O Si O O O O Si O O Si O O Si O Si Si O O O Si Si Si Si O Si Si O Si O O O Si Si O O O O O O O O O O Hf O O O Hf Hf Hf O O O Hf O O O O Hf Hf Hf Hf O Hf Hf O O O O O Hf Hf O O O Hf Hf Hf O O O O O O O Hf O O O O O O O Hf O O Hf Hf Hf O O Hf O O O O Hf O O O O O O Hf O Ba O Dy Dy O O Dy O O Dy Ba O O O O O Dy Dy", "tags": "1001110111111100000110001101011101111010101110000101000111010000011100012222111221212111111121221122212122212222111211122112121221112211221122121111111111111111111", "positions_angstrom": [[6.716, 10.444, 11.227], [4.524, 10.298, 5.708], [1.972, 4.996, 6.254], [3.07, 10.364, 9.643], [1.052, 8.622, 9.999], [1.549, 4.059, 12.17], [3.104, 3.962, 6.825], [8.259, 6.562, 11.082], [6.201, 8.928, 10.772], [9.672, 6.733, 10.302], [3.293, 9.496, 14.444], [10.481, 1.421, 12.088], [2.907, 3.33, 12.735], [4.601, 1.333, 12.175], [4.598, 0.019, 7.346], [3.506, 0.895, 5.045], [0.924, 6.164, 6.72], [7.426, 4.479, 6.102], [9.435, 8.549, 8.418], [8.496, 6.581, 12.661], [4.36, 3.551, 10.58], [1.912, 10.171, 6.65], [0.801, 6.593, 8.289], [9.848, 1.529, 6.053], [8.816, 1.441, 11.889], [5.382, 4.724, 14.175], [3.828, 8.836, 5.484], [5.311, 1.095, 15.593], [4.62, 3.964, 6.158], [0.746, 8.623, 13.978], [4.079, 6.166, 10.666], [0.007, 7.63, 9.253], [3.237, 8.404, 8.003], [0.234, 3.844, 18.314], [4.97, 6.043, 13.278], [2.43, 9.658, 12.054], [1.812, 9.929, 10.601], [7.57, 10.186, 7.302], [5.533, 3.564, 13.031], [2.565, 8.672, 6.529], [0.168, 1.11, 13.64], [9.697, 3.078, 6.459], [4.352, 2.888, 12.097], [5.134, 8.358, 11.919], [4.238, 6.914, 12.131], [2.15, 1.126, 5.928], [9.974, 0.565, 7.366], [9.91, 5.659, 6.336], [6.497, 2.114, 6.689], [3.434, 4.756, 9.961], [7.138, 0.727, 6.118], [7.806, 1.103, 10.669], [8.919, 4.444, 6.807], [8.658, 4.427, 8.426], [4.135, 9.626, 8.631], [7.36, 4.075, 9.368], [5.439, 9.088, 9.38], [2.23, 8.779, 13.405], [6.092, 4.233, 8.304], [0.683, 0.564, 10.897], [2.488, 2.455, 6.824], [8.942, 10.105, 8.184], [6.124, 3.7, 6.76], [1.508, 7.546, 6.046], [8.492, 1.073, 5.273], [7.314, 2.545, 10.043], [8.649, 0.273, 9.6], [7.486, 5.168, 10.586], [3.309, 4.565, 8.29], [6.03, 0.002, 5.172], [0.724, 1.404, 5.196], [1.977, 4.693, 10.702], [3.592, 2.711, 22.137], [5.342, 3.828, 22.418], [0.095, 5.238, 21.936], [5.335, 5.199, 23.887], [3.594, 6.793, 18.214], [8.811, 2.571, 17.899], [6.9, 5.272, 19.735], [7.095, 1.245, 23.528], [7.093, 10.488, 21.946], [2.091, 1.63, 16.526], [1.841, 10.449, 23.9], [7.69, 5.378, 16.529], [7.09, 7.962, 22.129], [0.718, 7.053, 17.292], [1.79, 1.266, 19.953], [0.252, 9.259, 18.394], [1.863, 7.901, 18.678], [3.46, 0.064, 19.864], [10.5, 5.156, 19.786], [1.866, 2.563, 18.404], [3.58, 5.239, 21.936], [9.347, 7.989, 17.632], [8.846, 3.827, 22.421], [8.839, 5.202, 23.888], [1.92, 3.958, 20.289], [5.348, 9.001, 16.69], [8.848, 10.449, 23.898], [5.343, 10.45, 23.901], [5.34, 9.08, 22.428], [3.572, 5.285, 19.747], [3.589, 10.487, 21.944], [5.368, 9.549, 20.054], [0.095, 2.712, 22.139], [3.586, 6.49, 23.522], [1.843, 3.829, 22.425], [10.499, 0.186, 19.813], [0.094, 10.489, 21.94], [0.088, 7.963, 22.132], [5.346, 2.392, 23.947], [1.835, 7.642, 23.951], [8.744, 4.188, 20.305], [8.82, 1.374, 19.791], [5.314, 4.047, 20.184], [3.594, 1.242, 23.528], [6.872, 1.272, 18.162], [8.922, 9.367, 20.364], [0.051, 1.368, 18.025], [1.845, 2.392, 23.955], [5.34, 7.639, 23.95], [5.347, 6.595, 20.077], [6.876, 4.988, 14.768], [7.087, 6.492, 23.517], [8.722, 6.964, 15.933], [7.085, 5.238, 21.932], [5.323, 7.976, 18.401], [8.84, 9.08, 22.424], [0.094, 1.241, 23.528], [6.56, 6.433, 17.896], [7.078, 3.952, 18.019], [7.322, 10.478, 19.733], [7.096, 2.713, 22.134], [8.836, 7.642, 23.948], [1.871, 9.253, 20.352], [1.684, 6.425, 19.964], [1.838, 9.08, 22.425], [3.588, 7.963, 22.137], [3.34, 4.024, 18.077], [7.216, 9.576, 14.163], [1.839, 5.2, 23.898], [8.844, 2.392, 23.954], [7.514, 9.045, 18.252], [0.088, 6.494, 23.521], [3.944, 1.403, 18.445], [2.009, 5.319, 15.728], [9.05, 6.378, 18.929], [9.002, 8.261, 14.161], [5.176, 2.836, 17.306], [4.503, 4.333, 15.46], [0.914, 4.912, 13.355], [7.165, 10.338, 16.321], [9.32, 9.426, 16.079], [3.318, 9.307, 18.287], [3.663, 10.482, 16.441], [8.946, 3.942, 13.557], [0.376, 2.97, 11.772], [9.12, 4.094, 16.351], [8.66, 1.578, 16.182], [7.377, 7.867, 10.625], [2.861, 7.331, 12.887], [5.279, 10.359, 13.526], [0.109, 0.686, 15.814]]}, "structure_after_r2SCAN": {"cell_angstrom": [10.5, 10.5, 29.0], "elements": "O Si O O O Si Si Si Si O O Si O O O O Si O O O O O O Si O Si O O O O O Si O O O O Si O O Si O O Si O Si Si O O O Si Si Si Si O Si Si O Si O O O Si Si O O O O O O O O O O Hf O O O Hf Hf Hf O O O Hf O O O O Hf Hf Hf Hf O Hf Hf O O O O O Hf Hf O O O Hf Hf Hf O O O O O O O Hf O O O O O O O Hf O O Hf Hf Hf O O Hf O O O O Hf O O O O O O Hf O Ba O Dy Dy O O Dy O O Dy Ba O O O O O Dy Dy", "tags": "1001110111111100000110001101011101111010101110000101000111010000011100012222111221212111111121221122212122212222111211122112121221112211221122121111111111111111111", "positions_angstrom": [[6.703, 10.466, 11.148], [4.524, 10.298, 5.708], [1.972, 4.996, 6.254], [3.072, 10.39, 9.592], [1.065, 8.601, 9.947], [1.569, 4.056, 12.068], [3.104, 3.962, 6.825], [8.266, 6.559, 11.056], [6.238, 8.936, 10.698], [9.678, 6.71, 10.276], [3.362, 9.523, 14.252], [10.522, 1.412, 11.935], [2.938, 3.355, 12.638], [4.551, 1.317, 11.983], [4.598, 0.019, 7.346], [3.506, 0.895, 5.045], [0.924, 6.164, 6.72], [7.426, 4.479, 6.102], [9.435, 8.549, 8.418], [8.517, 6.588, 12.621], [4.36, 3.58, 10.482], [1.912, 10.171, 6.65], [0.801, 6.593, 8.289], [9.848, 1.529, 6.053], [8.849, 1.458, 11.81], [5.477, 4.722, 13.923], [3.828, 8.836, 5.484], [5.433, 1.235, 15.202], [4.62, 3.964, 6.158], [0.831, 8.604, 13.943], [4.098, 6.224, 10.527], [-0.0, 7.619, 9.239], [3.237, 8.404, 8.003], [0.544, 4.081, 17.761], [5.08, 6.045, 13.05], [2.395, 9.656, 11.951], [1.802, 9.928, 10.506], [7.57, 10.186, 7.302], [5.605, 3.531, 12.818], [2.565, 8.672, 6.529], [0.27, 1.041, 13.454], [9.697, 3.078, 6.459], [4.359, 2.875, 11.967], [5.144, 8.386, 11.814], [4.271, 6.94, 11.996], [2.15, 1.126, 5.928], [9.974, 0.565, 7.366], [9.91, 5.659, 6.336], [6.497, 2.114, 6.689], [3.444, 4.798, 9.914], [7.138, 0.727, 6.118], [7.801, 1.123, 10.628], [8.919, 4.444, 6.807], [8.658, 4.427, 8.426], [4.135, 9.626, 8.631], [7.355, 4.086, 9.358], [5.465, 9.075, 9.312], [2.279, 8.77, 13.296], [6.092, 4.233, 8.304], [0.663, 0.557, 10.715], [2.488, 2.455, 6.824], [8.942, 10.105, 8.184], [6.124, 3.7, 6.76], [1.508, 7.546, 6.046], [8.492, 1.073, 5.273], [7.307, 2.554, 10.005], [8.646, 0.27, 9.586], [7.474, 5.181, 10.565], [3.309, 4.565, 8.29], [6.03, 0.002, 5.172], [0.724, 1.404, 5.196], [1.99, 4.76, 10.646], [3.756, 2.728, 21.602], [5.506, 3.845, 21.884], [0.259, 5.255, 21.402], [5.499, 5.216, 23.352], [3.634, 6.872, 17.696], [8.92, 2.73, 17.59], [7.032, 5.421, 19.261], [7.259, 1.262, 22.993], [7.256, 10.505, 21.411], [2.191, 1.764, 16.142], [2.005, 10.466, 23.365], [7.826, 5.527, 16.196], [7.253, 7.979, 21.594], [0.54, 6.861, 17.507], [1.958, 1.323, 19.533], [0.536, 9.446, 17.727], [2.015, 7.961, 18.314], [3.623, 0.148, 19.383], [10.649, 5.386, 19.169], [2.036, 2.697, 18.042], [3.744, 5.256, 21.402], [9.365, 8.199, 17.457], [9.01, 3.844, 21.886], [9.003, 5.219, 23.354], [2.084, 4.019, 19.788], [5.443, 9.138, 16.169], [9.011, 10.466, 23.363], [5.506, 10.467, 23.366], [5.504, 9.097, 21.894], [3.737, 5.38, 19.276], [3.753, 10.504, 21.41], [5.496, 9.632, 19.596], [0.258, 2.729, 21.604], [3.75, 6.507, 22.987], [2.006, 3.846, 21.89], [10.69, 0.265, 19.314], [0.258, 10.506, 21.406], [0.252, 7.98, 21.597], [5.51, 2.409, 23.413], [1.998, 7.659, 23.417], [8.995, 4.171, 19.696], [8.965, 1.36, 19.409], [5.44, 4.111, 19.682], [3.757, 1.26, 22.993], [6.985, 1.382, 17.809], [9.149, 9.298, 19.676], [0.191, 1.602, 17.711], [2.009, 2.409, 23.42], [5.504, 7.656, 23.415], [5.461, 6.716, 19.599], [6.968, 4.981, 14.508], [7.251, 6.509, 22.982], [8.876, 7.114, 15.736], [7.249, 5.255, 21.398], [5.395, 8.096, 17.856], [9.004, 9.097, 21.89], [0.258, 1.258, 22.994], [6.427, 6.454, 17.325], [7.206, 4.062, 17.619], [7.442, 10.535, 19.272], [7.26, 2.73, 21.599], [9.0, 7.659, 23.414], [1.99, 9.327, 19.845], [1.935, 6.532, 19.66], [2.002, 9.097, 21.89], [3.752, 7.98, 21.603], [3.501, 4.126, 17.635], [7.338, 9.676, 13.838], [2.003, 5.217, 23.364], [9.007, 2.41, 23.42], [7.455, 9.077, 17.82], [0.252, 6.511, 22.987], [4.093, 1.519, 18.025], [2.05, 5.269, 15.527], [8.8, 6.451, 18.575], [9.087, 8.344, 13.948], [5.317, 3.006, 16.941], [4.562, 4.35, 15.17], [0.89, 4.882, 13.24], [7.256, 10.496, 15.938], [9.288, 9.532, 15.852], [3.483, 9.38, 17.834], [3.753, 10.688, 16.08], [9.006, 3.787, 13.468], [0.437, 2.949, 11.615], [9.244, 4.204, 16.052], [8.814, 1.693, 15.864], [7.413, 7.878, 10.571], [2.905, 7.321, 12.781], [5.333, 10.37, 13.324], [0.231, 0.679, 15.631]]}, "notes_on_the_results": {"known_limit": "Where our DFT code holds a lanthanide's 4f shell in the core, it uses pslibrary's PAW files with an added f projector. That projector was set by agreement with VASP, so a repeat in VASP isn't wholly independent. "}, "run_times": ["melt and quench of 2 cells with the learned potential PET-MAD, 64 runs (163 atoms): 2,041 to 4,757 s each on 4 vCPUs (AMD EPYC, Intel Xeon).", "r²SCAN relaxation in our DFT code, 128 runs (163 atoms): 119 to 1,450 s each on 16 vCPUs (AMD EPYC, Intel Xeon).", "HSE06 single point in our DFT code, 4 runs (163 atoms): 458 to 1,595 s each on 16 vCPUs (AMD EPYC, Intel Xeon)."]}